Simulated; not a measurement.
{"formula": "C14H12BClN2O2", "space_group": "C2/m", "property": "electric field gradients and quadrupole couplings", "method": {"name": "r²SCAN+rVV10", "program": "dft", "known_error": "In our tests on 74 crystals, 83 quadrupole couplings of various elements lay typically 10% from the measured ones, and within 25% four times in five, though small ones can be far off."}, "notes": ["The gradients are for atoms at rest. Vzz is the tensor's principal value of largest size. A coupling is the size of eQVzz/h, for the isotope's tabulated quadrupole moment Q (Stone, IAEA, INDC(NDS)-0833, 2021). A site's number counts its element's sites in the structure's order.", "Our tests had no ²H, and no ¹⁴N in a molecule. Where water or a CH₃, NH₃ or NH₄ group turns, a measured coupling is an average, and can be far smaller.", "The remaining notes are on the crystal's structure and ground state.", "In a crystal of molecules, the gap in r²SCAN+rVV10 was typically 35 to 45% narrower than by G₀W₀ in our tests."], "caution": "The crystal's structure or ground state is in some doubt; see the notes after the results.", "structure": {"cell": {"a": 11.872, "b": 11.516, "c": 9.467, "beta": 97.77}, "sites": [["C", "4i", 0.0767, 0, 0.2232], ["C", "4i", 0.1254, 0, 0.0941], ["C", "4i", 0.2948, 0, 0.5604], ["C", "4i", 0.3789, 0, 0.2989], ["C", "8j", 0.0534, 0.1082, 0.2826], ["C", "8j", 0.0787, 0.2081, 0.2149], ["C", "8j", 0.1265, 0.1991, 0.0873], ["C", "8j", 0.1418, 0.3946, 0.638], ["C", "8j", 0.1833, 0.3962, 0.5077], ["H", "8j", 0.0151, 0.1108, 0.3803], ["H", "8j", 0.0634, 0.2933, 0.2562], ["H", "8j", 0.1287, 0.3131, 0.6909], ["H", "8j", 0.1458, 0.2775, 0.0315], ["H", "8j", 0.1999, 0.3147, 0.4572], ["H", "8j", 0.196, 0.099, 0.8588], ["B", "4i", 0.2453, 0, 0.7061], ["O", "8j", 0.224, 0.1046, 0.7646], ["N", "8j", 0.1491, 0.0997, 0.0281], ["Cl", "4i", 0.4314, 0, 0.1357]], "relaxed_in": "r²SCAN+rVV10", "starting_structure": "a measured one from the Crystallography Open Database"}, "values": {"sites": {"C1": {"Vzz_1e21_V_per_m2": 2.59, "asymmetry": 0.12}, "C2": {"Vzz_1e21_V_per_m2": 2.13, "asymmetry": 0.51}, "C3": {"Vzz_1e21_V_per_m2": 3.7, "asymmetry": 0.5}, "C4": {"Vzz_1e21_V_per_m2": -3.78, "asymmetry": 0.67}, "C5": {"Vzz_1e21_V_per_m2": 3.58, "asymmetry": 0.28}, "C6": {"Vzz_1e21_V_per_m2": 2.92, "asymmetry": 0.15}, "C7": {"Vzz_1e21_V_per_m2": 3.62, "asymmetry": 0.48}, "C8": {"Vzz_1e21_V_per_m2": 2.5, "asymmetry": 0.31}, "C9": {"Vzz_1e21_V_per_m2": 3.34, "asymmetry": 0.14}, "H1": {"Vzz_1e21_V_per_m2": 2.89, "asymmetry": 0.06, "isotope": "2H", "quadrupole_coupling_size_MHz": 0.2, "highest_NQR_line_MHz": 0.153}, "H2": {"Vzz_1e21_V_per_m2": 2.88, "asymmetry": 0.06, "isotope": "2H", "quadrupole_coupling_size_MHz": 0.199, "highest_NQR_line_MHz": 0.152}, "H3": {"Vzz_1e21_V_per_m2": 2.84, "asymmetry": 0.07, "isotope": "2H", "quadrupole_coupling_size_MHz": 0.196, "highest_NQR_line_MHz": 0.15}, "H4": {"Vzz_1e21_V_per_m2": 2.75, "asymmetry": 0.06, "isotope": "2H", "quadrupole_coupling_size_MHz": 0.19, "highest_NQR_line_MHz": 0.146}, "H5": {"Vzz_1e21_V_per_m2": 2.87, "asymmetry": 0.04, "isotope": "2H", "quadrupole_coupling_size_MHz": 0.199, "highest_NQR_line_MHz": 0.151}, "H6": {"Vzz_1e21_V_per_m2": 2.85, "asymmetry": 0.09, "isotope": "2H", "quadrupole_coupling_size_MHz": 0.197, "highest_NQR_line_MHz": 0.152}, "B": {"Vzz_1e21_V_per_m2": 2.99, "asymmetry": 0.34, "isotope": "11B", "quadrupole_coupling_size_MHz": 2.93, "highest_NQR_line_MHz": 1.49}, "O": {"Vzz_1e21_V_per_m2": 9.45, "asymmetry": 0.11, "isotope": "17O", "quadrupole_coupling_size_MHz": 5.85, "highest_NQR_line_MHz": 1.75}, "N": {"Vzz_1e21_V_per_m2": -8.24, "asymmetry": 0.18, "isotope": "14N", "quadrupole_coupling_size_MHz": 4.07, "highest_NQR_line_MHz": 3.24}, "Cl": {"Vzz_1e21_V_per_m2": 34.0, "asymmetry": 0.11, "Vzz_axis": "towards a neighbouring C", "isotope": "35Cl", "quadrupole_coupling_size_MHz": 67.1, "highest_NQR_line_MHz": 33.6}}}, "ground_state": {"method": "r²SCAN+rVV10", "program": "dft", "energy_above_hull_meV_per_atom": 247, "magnetic_order": "none"}, "notes_on_the_results": {"notes": ["By Löwdin's projections, Cl's p orbital along the axis of Vzz holds 1.29 electrons, and the two across it 1.94 each on average. These counts move charge from anions to cations, so they compare only between sites with like neighbours, and to about 0.03 electron. In our tests such counts followed large changes of a gradient, but not always those of about 10%.", "The remaining notes are on the crystal's structure and ground state.", "Its volume ends 8% smaller and its cell's a ends 6% shorter than in the measured structure from which it began. The calculation leaves out thermal and zero-point expansion."]}, "run_times": {"this_property": ["r²SCAN+rVV10 single point with electric field gradients (64 atoms, 75 k-points): 14 s on 16 vCPUs (AMD EPYC).", "r²SCAN+rVV10 single point (64 atoms, 75 k-points): 25 s on 16 vCPUs (AMD EPYC).", "Together these used 10 vCPU-minutes."]}}